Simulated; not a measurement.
{"formula": "Ag7NiF12", "space_group": "R-3", "property": "magnetic ground state among collinear orders", "method": {"name": "r²SCAN+U (U = 2.4 eV on Ni)", "program": "dft", "known_error": "On oxides and halides with a U in our tests, it told rightly whether a magnet has a net moment or is an antiferromagnet in 158 of 184, missed measured ordered moments by 0.3 μB on average, and gave an order to 10 of 11 that really have none. Its competing phases and elements may have used one too. Put on one zero, their energies agreed within 0.13 meV per atom in nine of ten, but about one magnetic run in fifty ended in another state."}, "notes": ["The moments are spins alone, and a site's is that within a sphere whose radius is about 0.4 of its atom's shortest bond.", "A label such as Ag1 counts that element's sites, in the structure's order."], "caution": "Some of these results are doubtful; see the notes after them.", "values": {"magnetic_order": "ferromagnetic", "kind_of_order_is_decided_in_this_method": true, "net_moment_μB_per_formula_unit": 5.0, "magnetisation_T": 0.14, "site_moments_μB": {"Ag1": 0.12, "Ag2": 0.29, "Ni": 1.75, "F1": 0.14, "F2": 0.08}, "spin_polarisation_at_fermi_level_percent": -96, "whole_band_gap_of_the_insulating_spin_eV": 2.2, "list_of_orders": [{"order": "parallel spins", "energy_meV_per_magnetic_atom": 0}, {"order": "parallel spins on Ni with Ag2 opposed", "energy_meV_per_magnetic_atom": 9.7}, {"order": "spins opposed in none of the Ni–Ni pairs at 5.87 Å and 2/3 at 9.16 Å", "energy_meV_per_magnetic_atom": 26}, {"order": "parallel spins with other moments on Ag", "energy_meV_per_magnetic_atom": 41}, {"order": "spins opposed in all of the Ni–Ni pairs at 5.87 Å and all at 9.16 Å", "energy_meV_per_magnetic_atom": 98}]}, "structure": {"cell": {"a": 15.493, "c": 5.869}, "sites": [["Ag", "3a", 0, 0, 0], ["Ag", "18f", 0.076, 0.2454, 0.5053], ["Ni", "3b", 0, 0, 0.5], ["F", "18f", 0.0467, 0.6031, 0.0202], ["F", "18f", 0.0458, 0.9247, 0.6967]], "relaxed_in": "r²SCAN+U (U = 2.4 eV on Ni)", "starting_structure": "a calculated one from the Alexandria database"}, "ground_state": {"method": "r²SCAN+U", "program": "dft", "energy_above_hull_meV_per_atom": 93}, "notes_on_the_results": {"notes": ["By their coarse meshes of k-points, the list's energies can be several meV off.", "The polarisation is averaged over about 0.1 eV, and is negative since it favours the minority spin.", "The pairs that F bridges at over 140° are Ag–F–Ag at 4.29 Å (158°).", "This is the lowest state found from 17 collinear starts. The list's distances and energies, per Ni, are from rougher runs with fewer k-points, on the structure relaxed from parallel spins. With the two compared states relaxed and with the full k-points, the best other state lies 10.1 meV per Ni higher. The list leaves out further states, from +47 up.", "The electrons with a U may settle in several states, and this is the lowest that a search found in this cell.", "The ground state's Fermi level lies about 0.6 eV below a gap of about 1.5 eV, with 3 holes between them for every 20 atoms. It is a half-metal, with its gap in the majority spin.", "The crystal comes out as a metal with its U, which suits insulators: a U favours moments, and an order of charges or orbitals that would open a gap can be missed."]}}